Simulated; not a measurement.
{"material": "amorphous Sb₁₇Ge₉Se₇₄", "nominal_atomic_percent": {"Ge": 9.0, "Sb": 17.0, "Se": 74.0}, "how_its_cells_were_made": "A learned potential (a NEP) cooled 6 melts of about 100 atoms (starting temperature 1200 K) at 0.7 K/ps, under 0.3 GPa, and another, PET-MAD, annealed them. VASP, in r²SCAN+rVV10 without spin, then relaxed each glass's atoms and volume at 0 K. The melts were cooled under a load, which was chosen to bring six trial glasses near their measured densities. So fast a quench leaves more disorder than a real glass has, and the composition may really crystallise or unmix.", "cell": "Number 3 of 6. One cell's values scatter about the glass's.", "atoms_in_the_cell": {"Ge": 9, "Sb": 16, "Se": 72}, "structure": {"method": "A learned potential's quench, last relaxed in r²SCAN+rVV10 by our DFT code.", "cubic_cell_side_angstrom": 14.488, "positions_angstrom": {"Ge": [[2.95, 3.55, 8.1], [10.55, 7.53, 2.34], [3.18, 9.13, 0.56], [6.38, 2.75, 7.11], [10.06, 3.27, 12.79], [2.95, 2.99, 11.55], [9.8, 0.29, 11.99], [13.15, 6.88, 14.42], [12.13, 0.33, 3.12]], "Sb": [[1.36, 5.24, 13.66], [12.98, 3.61, 7.66], [9.48, 10.85, 11.87], [13.34, 5.62, 4.3], [7.73, 6.88, 4.71], [4.16, 8.11, 5.39], [8.82, 6.69, 11.03], [2.43, 1.47, 0.16], [3.46, 12.43, 13.77], [11.85, 10.37, 0.22], [10.62, 6.56, 7.13], [6.02, 0.36, 9.47], [6.51, 3.19, 3.1], [4.19, 10.39, 10.0], [6.2, 8.89, 13.52], [7.38, 8.99, 8.45]], "Se": [[0.77, 2.92, 12.53], [10.03, 9.71, 8.48], [9.13, 12.98, 13.34], [6.85, 0.6, 3.3], [8.26, 8.06, 2.44], [9.86, 4.18, 0.49], [2.48, 7.21, 1.75], [0.9, 12.44, 10.18], [10.73, 4.96, 11.28], [5.36, 0.63, 6.93], [13.85, 4.84, 0.88], [6.77, 5.23, 12.01], [3.92, 10.4, 4.09], [10.74, 5.59, 3.65], [7.95, 13.0, 9.52], [14.26, 1.14, 2.38], [8.12, 1.95, 12.37], [4.48, 2.3, 13.21], [1.97, 10.75, 11.41], [10.8, 7.21, 14.43], [12.48, 13.46, 5.06], [13.02, 3.15, 5.1], [4.0, 14.03, 1.43], [4.73, 12.21, 8.46], [6.21, 10.67, 11.6], [1.71, 5.22, 9.26], [6.31, 0.08, 1.09], [8.56, 9.93, 14.16], [11.97, 9.22, 3.35], [6.92, 9.09, 5.89], [14.26, 6.78, 12.32], [10.04, 14.1, 9.73], [7.84, 3.38, 5.34], [4.05, 2.41, 3.68], [3.58, 8.22, 12.92], [12.01, 10.22, 12.12], [11.09, 13.58, 1.38], [12.95, 1.05, 8.16], [1.59, 14.09, 13.1], [10.52, 9.52, 5.18], [1.26, 11.08, 6.82], [5.36, 6.52, 3.71], [8.59, 12.17, 6.77], [11.15, 7.81, 9.43], [13.23, 6.77, 6.62], [11.71, 1.57, 12.61], [10.73, 2.24, 3.41], [1.81, 4.92, 5.22], [9.2, 2.16, 1.54], [11.32, 0.04, 6.78], [2.48, 4.01, 3.1], [5.6, 12.02, 4.59], [0.92, 13.6, 2.73], [4.26, 8.16, 9.04], [2.98, 1.68, 9.58], [5.33, 9.92, 1.21], [1.51, 2.86, 6.37], [7.55, 2.53, 9.13], [1.77, 11.03, 0.63], [13.9, 8.86, 0.99], [14.18, 11.3, 8.51], [7.39, 11.7, 3.16], [4.89, 4.6, 7.31], [3.33, 5.29, 10.98], [1.81, 7.93, 3.88], [7.81, 6.41, 8.59], [2.44, 13.92, 4.57], [1.37, 13.47, 6.53], [10.44, 4.06, 7.73], [9.4, 11.64, 4.67], [7.08, 6.36, 14.0], [13.05, 12.69, 0.4]]}}, "density": {"method": "The volume that VASP's r²SCAN+rVV10 gave after the learned potential's quench.", "known_error": "It was about 4% under the measured density in 32 chalcogenide glasses and films.", "g_per_cm3": 4.53}, "thermal_conductivity": {"method": "Calculated by the harmonic theory of Allen and Feldman, in r²SCAN+rVV10 without spin, by our plane-wave PAW DFT code. That relaxed the cell's atoms again at its volume, to 0.003 eV/Å, and found its force constants by perturbation theory, at 300 eV and Γ. They were interpolated to 4×4×4 wavevectors, with the long-ranged forces of the Born charges. A mode's diffusivity sums its couplings to the others by the heat flux, and we gave that sum's delta function a Gaussian's standard deviation of 0.36 meV, which is four spacings of the lower half of the modes. The modes have Bose–Einstein statistics, and the structure is frozen at every temperature. Anharmonicity, the long free paths of sound waves, any electrons' heat and a film's interfaces are left out.", "known_error": "It usually reads low, and it failed its check on changes. For about 35 chalcogenide glasses and films at room temperature, it gave a median of about 0.75 of the measured value, and 0.6 to 1.15 for eight in ten. Most bulk selenides read about 0.7, as did Ge₂Sb₂Te₅, the best-measured film, while one laboratory's films and two Te-rich glasses mostly read high. It followed the changes among bulk Ge–Ga–Se glasses, but among like tellurides it did worse than assuming none. Other temperatures are unchecked, and many such glasses soften or crystallise below 600 K.", "at_300_k_w_per_m_k": 0.136, "along_x_y_and_z_at_300_k_w_per_m_k": [0.118, 0.135, 0.154], "by_temperature_w_per_m_k": {"100 K": 0.125, "150 K": 0.131, "200 K": 0.134, "250 K": 0.135, "300 K": 0.136, "400 K": 0.137, "500 K": 0.137, "600 K": 0.137}}, "dielectric_response": {"method": "Perturbation theory in r²SCAN+rVV10 by our DFT code, on one shifted k-point, with the ions' part from the harmonic modes at Γ. One soft mode can dominate that part in a cell.", "known_error": "These weren't checked against measurements, and defect levels in a quenched cell's gap can inflate them. In 99 chalcogenide cells the electronic constant was a median 6% above that of a method in VASP, and the static one 9%. In this cell, the program warned that the k-points may be too few for this response.", "electronic_dielectric_constant": 8.18, "static_dielectric_constant": 13.7, "mean_born_charges_e": {"Ge": 2.47, "Sb": 2.75, "Se": -0.92}}, "run_times": ["r²SCAN+rVV10 relaxation, perturbation theory with a field and Allen–Feldman sums in our DFT code (97 atoms): 1,276 s on 16 vCPUs (AMD EPYC)."]}